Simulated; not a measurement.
{"material": "amorphous SiO₂/largely crystalline HfO₂ with an oxide layer of 50% Lu and 50% Nb", "family": "dipole layers between amorphous silica and largely crystalline hafnia", "design": {"dopant": "Nb", "codopant": "Lu", "share": 50}, "added_cations_1e14_per_cm2": {"Lu": 3.63, "Nb": 3.63}, "method": "Learned potentials made this structure. NEP89 quenched the two films, and PET-MAD relaxed them, and then, with every mass set to 25 u, melted the middle of the stack at 5000 K, held it at 3200 K for 4.5 ps, cooled it to 1400 K in 9 ps and then to 100 K, and relaxed it. r²SCAN at 500 eV (PAW, Γ point, dipole correction) then relaxed it for up to 12 steps, towards 0.12 eV/Å. Atoms tagged 0 stayed where the potentials put them, and those tagged 2 moved as one body. The undoped stacks' and crystalline oxides' values were calculated beforehand in the DFT code, with the same PAW files. A threshold shift is the vacuum step of a blank, which is the same stack with a layer of HfO₂, less this stack's.", "check_against_measurements": "This method missed its check: for six elements, differences between mean shifts were 0.32 V off, where 0.25 was allowed and predicting no change gives 0.44. That supports a large change's direction, and not its size. The other quantities are unchecked. No measured shift was compared for Lu. No measured shift was compared for Nb.", "limits": "There is no silicon channel, gate metal or fixed charge, and the layer was put at the interface by hand. The potentials have no explicit long-range electrostatics. PET-MAD's energies favour large dipoles more than r²SCAN's do, so it probably exaggerates differences between layers. The slab's free faces can set its gap. The melt's height is fixed by an assumed volume for each oxide, which the added thickness mostly repeats.", "note": "This is one small glass. Its step scatters from glass to glass by 0.6 to 1.2 V, depending on the layer, so only the mean of many is a prediction. A state's shares are as the DFT code divides it among the atoms, and another division would give other shares.", "zero_of_the_shifts": "The blank only adds HfO₂ to HfO₂, which should shift nothing, yet its vacuum step lies 0.26 ± 0.05 V from that of the stack with no layer, for an unknown cause. So the zero of these shifts is unsure by about that much, and those from the blank were mostly more negative than the measured ones.", "threshold_shift_of_all_cells_V": {"mean": 0.104, "standard_error": 0.074, "cells": 128, "mean_from_the_stack_with_no_layer": 0.369}, "r2SCAN": {"vacuum_step_hafnia_less_silica_eV": -2.196, "slab_gap_eV": 2.422, "highest_filled_state_shares": {"O": 0.88, "Si": 0.01, "Hf": 0.0, "Lu": 0.11, "Nb": 0.0}, "lowest_empty_state_shares": {"O": 0.31, "Si": 0.01, "Hf": 0.03, "Lu": 0.0, "Nb": 0.64}, "threshold_shift_V": 0.193, "largest_force_left_eV_per_angstrom": 0.07, "dopants": {"Lu": {"effective_coordination_number": 4.47, "oxygen_bond_angstrom": 2.159, "share_of_its_oxygens_on_Si": 0.44, "share_of_its_oxygens_on_Hf": 0.19}, "Nb": {"effective_coordination_number": 4.55, "oxygen_bond_angstrom": 1.918, "share_of_its_oxygens_on_Si": 0.47, "share_of_its_oxygens_on_Hf": 0.24}}, "Si_O_Si_bridges": 37, "oxygens_on_one_Si": 23, "O_O_bonds": 0}, "structure_from_the_learned_potentials": {"cell_angstrom": [10.5, 10.5, 30.0], "elements": "O O Si O Si Si Si O O O O Si O O O O O O O Si O Si O Si O Si Si O O Si O Si O O O O O Si O O Si O Si Si O O Si O O O O Si Si O O O Si O Si O O O O O O O O Si O Si Si O Hf O O Hf O Hf O O Hf O Hf O O O O O Hf Hf O O Hf O O O O Hf O O Hf O O O O O O O Hf Hf O O O O Hf O Hf O Hf Hf O O Hf Hf Hf O O Hf O O Hf O Hf O O O O Hf O Hf O O O O Lu O Nb O O Lu Nb O Lu O Nb O O O O O O Lu O O Nb O O O", "tags": "011100011011011010010101011011011011110001000101111110110001100010011101221111111222212112211211212112111122122121222221122211212222211122112121111111111111111111111111", "positions_angstrom": [[1.367, 3.552, 9.164], [8.12, 5.454, 17.541], [6.77, 5.039, 9.693], [3.526, 2.711, 13.865], [2.68, 0.043, 7.369], [1.785, 3.06, 7.668], [7.221, 2.867, 6.053], [4.963, 9.133, 13.042], [9.137, 9.901, 11.083], [1.906, 1.447, 7.601], [0.541, 6.391, 12.644], [4.191, 7.85, 13.601], [5.672, 4.278, 8.756], [4.334, 7.828, 15.218], [5.86, 5.948, 10.682], [3.459, 10.0, 8.715], [1.986, 0.041, 14.414], [0.466, 3.497, 6.743], [2.461, 7.602, 8.695], [6.72, 2.815, 17.761], [6.526, 1.433, 5.652], [8.183, 7.048, 17.357], [8.234, 2.994, 7.405], [7.747, 0.031, 10.507], [9.153, 5.465, 6.675], [4.547, 5.48, 11.553], [1.868, 5.588, 20.204], [6.089, 9.77, 6.886], [8.158, 1.579, 10.289], [5.404, 0.142, 12.693], [8.081, 5.749, 8.994], [0.193, 10.171, 10.754], [4.359, 1.168, 11.966], [5.876, 3.805, 6.266], [10.371, 1.34, 15.65], [9.253, 7.583, 16.29], [8.309, 5.386, 13.684], [0.984, 2.734, 10.547], [10.291, 7.312, 7.988], [7.688, 7.738, 7.464], [4.943, 3.433, 7.577], [1.309, 2.711, 17.067], [8.811, 6.591, 7.796], [9.366, 3.856, 6.523], [3.839, 0.305, 6.222], [3.596, 8.392, 10.809], [5.399, 0.698, 6.618], [2.246, 2.782, 11.552], [8.032, 2.783, 12.72], [10.193, 9.388, 19.17], [3.132, 5.604, 10.847], [7.751, 3.915, 13.865], [8.494, 2.895, 11.173], [5.242, 8.067, 8.676], [10.073, 3.316, 11.1], [3.619, 4.59, 15.642], [3.756, 8.474, 9.247], [8.5, 3.417, 5.134], [6.584, 8.789, 8.053], [6.634, 10.45, 11.66], [8.642, 3.262, 15.082], [1.533, 9.385, 7.073], [3.312, 3.668, 7.366], [7.314, 9.8, 9.102], [4.557, 6.433, 12.916], [0.505, 9.265, 9.466], [5.182, 1.82, 7.808], [1.43, 9.258, 13.574], [7.532, 4.005, 10.608], [3.702, 2.641, 12.262], [1.046, 8.33, 8.252], [0.652, 1.149, 10.341], [8.438, 9.612, 23.332], [4.94, 0.548, 24.859], [10.174, 1.402, 19.047], [3.229, 2.568, 20.686], [3.744, 8.763, 18.893], [4.772, 7.884, 17.107], [1.534, 10.322, 17.297], [4.922, 9.081, 21.151], [10.058, 2.773, 20.659], [10.185, 5.48, 23.05], [1.434, 4.361, 23.336], [3.188, 0.224, 23.048], [3.186, 5.471, 23.041], [4.968, 1.348, 20.94], [10.188, 0.229, 23.04], [6.182, 3.883, 14.342], [8.319, 5.317, 19.586], [6.688, 6.947, 24.432], [1.436, 0.546, 24.86], [6.39, 1.533, 18.827], [1.28, 0.254, 19.376], [1.433, 2.988, 24.81], [4.062, 6.154, 17.741], [8.341, 1.505, 20.736], [4.933, 2.99, 24.814], [4.903, 4.978, 19.118], [3.186, 2.946, 22.854], [8.538, 9.348, 21.175], [6.614, 2.59, 20.837], [8.435, 5.8, 24.866], [3.648, 1.728, 16.245], [1.558, 9.413, 20.999], [1.556, 4.261, 21.135], [8.319, 3.992, 21.28], [10.186, 8.203, 22.853], [6.687, 8.201, 22.849], [6.905, 7.996, 20.765], [10.188, 6.95, 24.438], [4.937, 5.798, 24.855], [4.935, 3.956, 21.114], [10.188, 2.953, 22.852], [5.426, 3.787, 17.363], [3.188, 6.945, 24.429], [3.187, 8.197, 22.845], [10.188, 1.696, 24.434], [6.689, 0.228, 23.042], [6.688, 1.694, 24.438], [3.147, 8.086, 20.732], [8.379, 2.808, 17.638], [8.438, 0.546, 24.86], [1.437, 9.611, 23.331], [3.187, 1.694, 24.438], [10.049, 7.991, 20.677], [3.455, 6.128, 20.352], [8.436, 8.242, 24.806], [4.958, 10.481, 19.3], [4.936, 8.239, 24.803], [8.439, 2.988, 24.808], [4.936, 4.356, 23.335], [6.688, 5.476, 23.044], [8.437, 4.363, 23.338], [1.259, 6.898, 21.025], [3.203, 3.802, 19.088], [6.795, 3.883, 19.244], [1.439, 8.24, 24.804], [4.938, 9.61, 23.332], [0.206, 4.755, 15.975], [8.502, 0.094, 19.24], [1.439, 5.799, 24.862], [1.368, 1.706, 20.878], [6.682, 2.949, 22.857], [8.636, 7.407, 18.949], [2.152, 4.687, 17.209], [1.348, 5.86, 18.73], [1.906, 1.115, 16.054], [5.244, 9.973, 17.108], [0.204, 8.621, 14.38], [1.884, 7.13, 11.302], [9.842, 3.089, 16.446], [7.778, 9.747, 14.845], [9.595, 9.674, 15.88], [9.944, 4.21, 19.354], [4.7, 3.211, 15.324], [5.7, 0.757, 14.197], [6.744, 9.465, 19.403], [3.18, 0.996, 19.222], [2.581, 8.111, 13.332], [4.703, 3.861, 11.857], [8.105, 0.012, 17.253], [10.029, 6.336, 14.37], [1.04, 9.59, 12.016], [6.693, 7.623, 17.065], [6.565, 0.152, 15.863], [8.566, 6.698, 21.197], [6.21, 6.392, 19.856], [6.462, 2.015, 16.268]]}, "structure_after_r2SCAN": {"cell_angstrom": [10.5, 10.5, 30.0], "elements": "O O Si O Si Si Si O O O O Si O O O O O O O Si O Si O Si O Si Si O O Si O Si O O O O O Si O O Si O Si Si O O Si O O O O Si Si O O O Si O Si O O O O O O O O Si O Si Si O Hf O O Hf O Hf O O Hf O Hf O O O O O Hf Hf O O Hf O O O O Hf O O Hf O O O O O O O Hf Hf O O O O Hf O Hf O Hf Hf O O Hf Hf Hf O O Hf O O Hf O Hf O O O O Hf O Hf O O O O Lu O Nb O O Lu Nb O Lu O Nb O O O O O O Lu O O Nb O O O", "tags": "011100011011011010010101011011011011110001000101111110110001100010011101221111111222212112211211212112111122122121222221122211212222211122112121111111111111111111111111", "positions_angstrom": [[1.367, 3.552, 9.164], [8.285, 5.337, 17.477], [6.794, 5.007, 9.688], [3.572, 2.585, 13.886], [2.68, 0.043, 7.369], [1.785, 3.06, 7.668], [7.221, 2.867, 6.053], [5.043, 9.058, 13.015], [9.172, 9.882, 11.099], [1.906, 1.447, 7.601], [0.631, 6.286, 12.612], [4.259, 7.777, 13.564], [5.672, 4.278, 8.756], [4.399, 7.759, 15.184], [5.907, 5.897, 10.706], [3.459, 10.0, 8.715], [2.13, -0.052, 14.365], [0.466, 3.497, 6.743], [2.461, 7.602, 8.695], [6.896, 2.687, 17.69], [6.526, 1.433, 5.652], [8.316, 6.935, 17.305], [8.234, 2.994, 7.405], [7.793, 0.011, 10.492], [9.153, 5.465, 6.675], [4.602, 5.404, 11.563], [2.029, 5.465, 20.158], [6.089, 9.77, 6.886], [8.226, 1.544, 10.238], [5.447, 0.078, 12.663], [8.081, 5.749, 8.994], [0.227, 10.16, 10.763], [4.382, 1.094, 11.956], [5.876, 3.805, 6.266], [10.524, 1.274, 15.59], [9.373, 7.512, 16.252], [8.376, 5.318, 13.617], [1.025, 2.716, 10.548], [10.291, 7.312, 7.988], [7.688, 7.738, 7.464], [4.943, 3.433, 7.577], [1.474, 2.651, 16.965], [8.811, 6.591, 7.796], [9.366, 3.856, 6.523], [3.839, 0.305, 6.222], [3.607, 8.375, 10.806], [5.399, 0.698, 6.618], [2.283, 2.753, 11.563], [8.101, 2.701, 12.675], [10.366, 9.254, 19.085], [3.198, 5.546, 10.84], [7.858, 3.837, 13.817], [8.542, 2.858, 11.127], [5.242, 8.067, 8.676], [10.113, 3.302, 11.087], [3.771, 4.492, 15.6], [3.756, 8.474, 9.247], [8.5, 3.417, 5.134], [6.584, 8.789, 8.053], [6.684, 10.435, 11.645], [8.802, 3.214, 15.012], [1.533, 9.385, 7.073], [3.312, 3.668, 7.366], [7.314, 9.8, 9.102], [4.636, 6.349, 12.924], [0.505, 9.265, 9.466], [5.182, 1.82, 7.808], [1.53, 9.19, 13.525], [7.559, 3.954, 10.577], [3.734, 2.569, 12.274], [1.046, 8.33, 8.252], [0.698, 1.132, 10.351], [8.619, 9.443, 23.256], [5.121, 0.378, 24.783], [10.345, 1.273, 18.976], [3.401, 2.426, 20.602], [3.905, 8.629, 18.827], [4.898, 7.771, 17.051], [1.669, 10.246, 17.213], [5.097, 8.92, 21.086], [10.227, 2.63, 20.575], [10.366, 5.31, 22.975], [1.614, 4.191, 23.26], [3.369, 0.055, 22.972], [3.367, 5.302, 22.965], [5.145, 1.202, 20.875], [10.369, 0.06, 22.964], [6.298, 3.764, 14.314], [8.486, 5.174, 19.515], [6.869, 6.778, 24.357], [1.617, 0.377, 24.784], [6.551, 1.415, 18.761], [1.449, 0.122, 19.304], [1.614, 2.819, 24.734], [4.205, 6.036, 17.682], [8.506, 1.367, 20.665], [5.114, 2.82, 24.738], [5.059, 4.844, 19.038], [3.366, 2.776, 22.778], [8.728, 9.193, 21.107], [6.779, 2.447, 20.755], [8.616, 5.63, 24.79], [3.831, 1.593, 16.255], [1.735, 9.268, 20.923], [1.725, 4.123, 21.066], [8.491, 3.851, 21.203], [10.367, 8.033, 22.777], [6.868, 8.031, 22.774], [7.084, 7.847, 20.682], [10.368, 6.78, 24.362], [5.118, 5.629, 24.779], [5.104, 3.808, 21.039], [10.369, 2.784, 22.776], [5.59, 3.655, 17.301], [3.369, 6.775, 24.353], [3.368, 8.028, 22.769], [10.369, 1.527, 24.358], [6.87, 0.059, 22.966], [6.869, 1.525, 24.362], [3.314, 7.943, 20.66], [8.551, 2.691, 17.57], [8.619, 0.377, 24.784], [1.618, 9.442, 23.256], [3.368, 1.525, 24.362], [10.226, 7.843, 20.591], [3.62, 5.986, 20.294], [8.617, 8.072, 24.73], [5.13, 10.346, 19.226], [5.117, 8.07, 24.727], [8.62, 2.819, 24.732], [5.117, 4.187, 23.259], [6.869, 5.306, 22.968], [8.618, 4.194, 23.262], [1.434, 6.757, 21.01], [3.348, 3.679, 19.015], [6.962, 3.749, 19.173], [1.62, 8.07, 24.728], [5.119, 9.441, 23.256], [0.354, 4.703, 15.919], [8.673, -0.042, 19.169], [1.62, 5.629, 24.786], [1.537, 1.571, 20.803], [6.863, 2.78, 22.781], [8.76, 7.297, 18.897], [2.284, 4.642, 17.132], [1.497, 5.798, 18.697], [2.084, 1.042, 15.981], [5.422, 9.846, 17.073], [0.317, 8.545, 14.342], [1.92, 7.059, 11.239], [9.999, 3.014, 16.368], [7.943, 9.69, 14.782], [9.76, 9.613, 15.854], [10.124, 4.08, 19.278], [4.83, 3.095, 15.298], [5.771, 0.677, 14.169], [6.915, 9.349, 19.36], [3.35, 0.861, 19.166], [2.656, 8.031, 13.284], [4.74, 3.79, 11.887], [8.244, -0.106, 17.208], [10.106, 6.27, 14.325], [1.093, 9.565, 12.001], [6.811, 7.472, 17.02], [6.697, 0.049, 15.781], [8.755, 6.547, 21.12], [6.374, 6.239, 19.804], [6.647, 1.898, 16.2]]}, "run_times": ["melt and quench of 2 cells with the learned potential PET-MAD, 64 runs (168 atoms): 2,389 to 7,216 s each on 4 vCPUs (AMD EPYC, Intel Xeon).", "r²SCAN relaxation, 128 runs (168 atoms): 129 to 948 s each on 16 vCPUs (AMD EPYC, Intel Xeon).", "HSE06 single point, 4 runs (168 atoms): 418 to 875 s each on 16 vCPUs (AMD EPYC, Intel Xeon)."]}